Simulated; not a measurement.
{"formula": "Li2CdUSe4", "space_group": "P2/m", "property": "Bader charges", "method": {"name": "r²SCAN, with Bader's analysis of the density", "program": "our DFT code", "known_error": "In our tests on over 100 crystals, our DFT code's and VASP's mean charges of an element differed by 0.01 e in the median, and by about 0.3 e at most, in perchlorates, where our DFT code's match a calculation with all the electrons."}, "notes": ["Sites are numbered by element in the order of the structure's list, and are given only where an element's atoms differ by 0.05 e or more.", "A Bader charge is not an oxidation state: in a salt it's usually smaller, and in an alloy it also counts how the atoms share the space.", "Our own script averages the atoms' charges, and gives any maximum of the density on a bond between two like atoms of a non-metal or metalloid to those atoms.", "The values leave out spin–orbit coupling.", "The remaining notes are on the crystal's structure and ground state.", "A partly filled 5f shell has several states in r²SCAN, and a calculation can end in one that is up to 0.1 eV per atom above the lowest, with another gap and another ranking of the magnetic orders.", "The ground state's moments on uranium are the spins alone, without the orbital moments that spin–orbit coupling brings. The real moments on uranium, and their order, may be quite different, or they may vanish.", "r²SCAN puts the filled 5f levels of uranium too high and the empty ones too low, so the real gap may be much wider than r²SCAN's.", "r²SCAN can choose the wrong magnetic order, or give one to a crystal that really has none."], "caution": "The crystal's structure or ground state is in some doubt; see the notes after the results.", "values": {"mean_charges_e": {"Li": 0.91, "Cd": 0.9, "U": 1.99, "Se": -1.17}, "charges_of_unlike_sites_e": {"Se1": -1.13, "Se2": -1.22}, "mean_basin_volumes_Å3": {"Li": 4.1, "Cd": 17.8, "U": 20.5, "Se": 34.1}}, "structure": {"cell": {"a": 6.858, "b": 4.093, "c": 6.909, "beta": 109.52}, "sites": [["Li", "1a", 0, 0, 0], ["Li", "1e", 0.5, 0.5, 0], ["Cd", "1f", 0, 0.5, 0.5], ["U", "1g", 0.5, 0, 0.5], ["Se", "2m", 0.2475, 0, 0.7458], ["Se", "2n", 0.2542, 0.5, 0.2402]], "relaxed_in": "r²SCAN", "starting_structure": "a calculated one from the Alexandria database"}, "ground_state": {"method": "r²SCAN", "program": "our DFT code", "energy_above_hull_meV_per_atom": 35, "magnetic_order": "ferromagnetic", "kind_of_order_is_decided_in_this_method": false}, "notes_on_the_results": {"notes": ["The remaining notes are on the crystal's structure and ground state.", "The magnetic order is undecided, since the states that were compared may fill their orbitals differently.", "The gap depends on the magnetic order: on the k-points of the final runs in r²SCAN, an order with opposed spins at +15.1 meV per U has a gap about 0.3 eV wider than the given order's."]}, "run_times": {"this_property": ["Our DFT code, r²SCAN single point with Bader charges (8 atoms, 240 k-points, spin-polarised): 24 s on 16 vCPUs (Intel Xeon)."]}}